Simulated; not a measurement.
{"formula": "InP", "space_group": "P6_3mc", "property": "surface energy and band edges", "of": {"face": "(1 0 -1 0)", "termination": "InP, with InP at 1.20 Å beneath it as cut"}, "method": {"name": "r²SCAN+rVV10 on a slab, with HSE06 for the band edges that are marked so", "program": "dft", "known_error": "In our tests on ten faces, ionisation energies were on average 0.4 eV off in HSE06 and 0.8 in r²SCAN, and up to 1.1 and 1.7 too low (MgO), and seven faces' affinities 0.3 and 0.4 eV off on average, and up to 0.9 and 1.2; the surface energy is untested."}, "notes": ["The cut breaks 7.1 In–P (2.55 Å) bonds per nm², for the two new faces together.", "The slab is bare and stoichiometric. A learned potential (PET-OMat) chose its cut and starting positions, from which r²SCAN+rVV10 relaxed it, with its middle held. A reconstruction may have been missed.", "The remaining notes are on the crystal's structure and ground state.", "The gap in r²SCAN+rVV10 is typically 20 to 30% too narrow, by our tests."], "values": {"surface_energy_J_per_m2": 0.75, "ionisation_energy_eV": 5.35, "electron_affinity_eV": 4.22, "ionisation_energy_hse06_eV": 5.54, "electron_affinity_hse06_eV": 4.05, "gap_at_face_eV": 1.13, "tensile_surface_stress_averaged_over_directions_N_per_m": 0.4, "outer_atoms_move_out_from_slab_middle_A": {"In": -0.52, "P": 0.24}}, "measured": ["Measured on InP (F-43m): electron affinity 4.5 eV.", "Measured on InP (cubic, F-43m): electron affinity 4.38 eV.", "Measured on InP (F-43m): electron affinity 4.38 eV (p-type).", "Measured on InP (F-43m): ionisation energy 5.75 eV.", "Measured on InP (F-43m): ionisation energy 5.7 eV (sum of gap and electron affinity).", "Measured on InP (F-43m): surface energy 0.86 J/m² ((110) face, fracture surface energy).", "Measured on InP (F-43m): surface energy 0.86 J/m² (single crystal, (110) face, indentation bend fracture)."], "structure": {"cell": {"a": 4.155, "c": 6.82}, "sites": [["In", "2b", "1/3", "2/3", 0], ["P", "2b", "1/3", "2/3", 0.3745]], "relaxed_in": "r²SCAN+rVV10", "starting_structure": "a calculated one from the Open Quantum Materials Database", "slab": {"atoms": 24, "thickness_A": 21.6, "surface_cell": {"a": 4.16, "b": 6.82, "gamma": 90.0}}}, "ground_state": {"method": "r²SCAN+rVV10", "program": "dft", "energy_above_hull_meV_per_atom": 0, "magnetic_order": "none"}, "run_times": {"this_property": ["The learned potential PET-OMat, first guess at the structure, which DFT may not use (4 atoms): 14 s on 4 vCPUs (AMD EPYC).", "The learned potential PET-OMat, screening and relaxations of candidate slabs, 3 runs (at most 128 atoms): from 29 s (1 face) to 96 s (12 faces) on 16 vCPUs, summing to 2.9 min.", "r²SCAN+rVV10 relaxation in a fixed cell, 6 runs (cell with vacuum, 4 steps): from 10 s (16 atoms, 12 k-points) to 31 s (48 atoms, 6 k-points) on 16 vCPUs (AMD EPYC), summing to 2.1 min.", "r²SCAN+rVV10 single point, 9 runs: from 5 s (4 atoms, 105 k-points) to 35 s (28 atoms, 9 k-points, cell with vacuum) on 4 vCPUs (AMD EPYC), summing to 2.7 min.", "r²SCAN+rVV10 single point, 3 runs (cell with vacuum): from 15 s (32 atoms, 6 k-points) to 19 s (48 atoms, 6 k-points) on 16 vCPUs (AMD EPYC), summing to 50 s.", "r²SCAN+rVV10 single point with band energies, 3 runs (cell with vacuum): from 36 s (40 atoms, 9 k-points, bands at 16 k-points) to 44 s (48 atoms, 6 k-points, bands at 14 k-points) on 16 vCPUs (AMD EPYC), summing to 2.0 min.", "r²SCAN+rVV10 single point with band energies, 2 runs (4 atoms, bands at 1 k-point): 5 s (196 k-points) and 5 s (75 k-points) on 4 vCPUs (AMD EPYC).", "HSE06 single point (4 atoms, 196 k-points): 7 s on 16 vCPUs (AMD EPYC).", "HSE06 single point, 3 runs (cell with vacuum): from 91 s (16 atoms, 6 k-points) to 7.9 min (32 atoms, 4 k-points) on 16 vCPUs (AMD EPYC), summing to 13 min.", "Together these used 5.8 vCPU-hours.", "These runs were for 3 cuts of its faces together."]}}